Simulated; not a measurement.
{"formula": "BiAlBr6", "space_group": "P-1", "property": "refractive index and optical absorption", "method": {"name": "r²SCAN with spin–orbit coupling, by independent particles, with the shift that would give HSE06's gap without the coupling, and without excitons, local fields or phonons", "program": "dft", "known_error": "In our tests it missed 15 measured gaps of compounds of Tl, Pb or Bi by 0.4 eV on average, mostly too low, and eight refractive indices were 4% too high."}, "notes": ["Each transition is smeared by 0.1 eV, which limits how well an onset is placed.", "Local fields would lower the index and the absorption most for light polarised perpendicular to its chains.", "The remaining notes are on the crystal's structure and ground state.", "Without spin–orbit coupling, the gap in r²SCAN+rVV10 of a compound of Pb, Bi or Po can be far wider than the real one, as it is in PbTe and Bi₂Te₃.", "With spin–orbit coupling a gap in r²SCAN+rVV10 is usually too narrow, so it needn't be nearer the real one than the gap without."], "structure": {"cell": {"a": 7.604, "b": 7.715, "c": 9.662, "alpha": 103.99, "beta": 102.38, "gamma": 100.58}, "sites": [["Bi", "2i", 0.0196, 0.1968, 0.2075], ["Al", "2i", 0.2253, 0.3198, 0.6563], ["Br", "2i", 0.0869, 0.7588, 0.4597], ["Br", "2i", 0.2033, 0.9328, 0.0936], ["Br", "2i", 0.2102, 0.469, 0.1444], ["Br", "2i", 0.3194, 0.6314, 0.7926], ["Br", "2i", 0.3186, 0.1559, 0.8154], ["Br", "2i", 0.3672, 0.2589, 0.464]], "relaxed_in": "r²SCAN+rVV10", "starting_structure": "a measured one from the Crystallography Open Database"}, "values": {"refractive_index_at_long_wavelengths": 2.08, "electronic_permittivity": 4.33, "refractive_index_at_589_nm": 2.21, "refractive_index_at_589_nm_by_polarisation": {"at 30° from c": 2.17, "at 49° from b": 2.22, "at 31° from a": 2.24}, "birefringence_at_long_wavelengths": 0.047, "birefringence_at_589_nm": 0.067, "abbe_number": 9.2, "onset_of_direct_absorption_at_1_per_μm_eV": 2.9, "onset_above_band_gap_eV": 0.06, "onset_of_direct_absorption_at_10_per_μm_eV": 3.18, "direct_absorption_at_589_nm_per_μm": 0, "efficiency_of_an_ideal_solar_cell_0.5_μm_thick_by_direct_absorption_percent": 5.8}, "ground_state": {"method": "r²SCAN+rVV10", "program": "dft", "energy_above_hull_meV_per_atom": 1, "magnetic_order": "none"}, "notes_on_the_results": {"notes": ["Every transition is moved up by 0.58 eV, which without the coupling would make the least direct gap 3.64 eV, as in HSE06. The coupling narrows r²SCAN's least direct gap by 0.80 eV, to 2.26 eV, which the shift makes 2.85 eV. It narrows r²SCAN's band gap by 0.80 eV, and the same change turns the 3.64 eV in HSE06 into 2.85 eV.", "Some polarisation reaches 1 per μm at 2.86 eV, and at 2.95 eV all of them do, a spread of 0.09 eV. The first polarisation lies at 39° from a and the last at 48° from b, 88° apart.", "Up to 10 eV, the mean ε₂, smoothed, has peaks of 3.4 at 3.9 eV and 4.2 at 5.9 eV.", "Sunlight (AM1.5G) offers 2.8 mA/cm² above the band gap of 2.85 eV, of which a film 500 nm thick on a mirror, with no reflection at its front, absorbs 2.5. With only the radiative loss of a perfect absorber with that gap, a film's efficiency would be 5.8%.", "Without the coupling, by the same functional and shift, absorption would reach 1 per μm at 3.75 eV, which is 0.11 eV above its band gap of 3.64 eV; the spread between polarisations would be 0.16 eV; the index at 589 nm would be 2.13; the Abbe number would be 15.9; a film's efficiency would be 0.5%."]}, "run_times": {"this_property": ["r²SCAN single point (16 atoms, 18 k-points): 9 s on 4 vCPUs (AMD EPYC).", "r²SCAN single point (16 atoms, 96 k-points): 13 s on 16 vCPUs (AMD EPYC).", "r²SCAN single point with band energies (16 atoms, 18 k-points, bands at 106 k-points): 11 s on 16 vCPUs (AMD EPYC).", "r²SCAN single point with band energies (16 atoms, 18 k-points, bands at 7 k-points): 11 s on 4 vCPUs (AMD EPYC).", "HSE06 single point with band energies (16 atoms, 12 k-points, bands at 6 k-points): 26 s on 16 vCPUs (AMD EPYC).", "r²SCAN+SOC single point with band energies (16 atoms, 18 k-points, with a search for the band edges over many further k-points): 17 s on 16 vCPUs (AMD EPYC).", "r²SCAN+SOC single point with independent-particle optics (16 atoms, 30 k-points, 240-point k-mesh for the optics, 180 empty bands): 48 min on 16 vCPUs (AMD EPYC).", "r²SCAN single point with independent-particle optics, 2 runs (16 atoms, 90 empty bands): 1.9 min (30 k-points, 240-point k-mesh for the optics) and 2.8 min (45 k-points) on 16 vCPUs (AMD EPYC).", "Together these used 14 vCPU-hours."]}}